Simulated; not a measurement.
{"formula": "BaO", "space_group": "Fm-3m", "property": "core-level shift in X-ray photoemission", "of": {"line": "O 1s", "reference": "IrO₂, in space group 136"}, "method": {"name": "r²SCAN without spin–orbit coupling, with a core electron taken out of one atom in a supercell of 32 atoms, and the valence electrons relaxed (ΔSCF). Our own script subtracts the reference crystal's result", "program": "VASP 6.6.1, with our DFT code and pydefect 0.10.1 for a charged supercell's images", "known_error": "In our tests on 16 lines of oxides with a gap, 11 shifts were 0.4 to 1.5 eV above the measured ones, by 1.1 on average, and the others, which were Ti's and those of the narrow-gap Bi₂O₂Se, were up to 0.8 below them."}, "notes": ["The hole leaves the supercell charged. The screening part includes a correction of +0.61 eV for its periodic images, with the electrons' permittivity of 3.9 that our DFT code gives in r²SCAN.", "Counted from the valence band's top, as the known error's measurements of such crystals are too, a shift tells as much of that top as of the atom's charge. Counted from the Fermi level, as most spectra are, the line would lie higher by up to that top's real distance from the conduction band. The top is r²SCAN's, whose error differs between kinds of state, so a small shift between two crystals with unlike tops may be the functional's.", "A positive shift is a higher binding energy than the reference's. The initial-state part is from the level's depth in the ground state, and the screening part is positive where the hole is screened less well than in the reference. Satellites, vibrations and surfaces are left out.", "The level's depth is from the crystal's own cell, and the screening part from two runs of the supercell with the same settings, with the hole and without. There the hole's atom is a species of its own, and the others may have softer PAW files.", "The reference was calculated at its measured structure.", "The remaining notes are on the crystal's structure and ground state.", "The gap in r²SCAN is typically 20 to 30% too narrow, by our tests."], "structure": {"cell": {"a": 5.544}, "sites": [["Ba", "4a", 0, 0, 0], ["O", "4b", 0.5, 0.5, 0.5]], "relaxed_in": "r²SCAN", "starting_structure": "a measured one from the Crystallography Open Database"}, "values": {"binding_energy_from_the_valence_band_top_eV": 527.19, "binding_energy_shift_eV": -2.81, "initial_state_part_eV": -3.95, "screening_part_eV": 1.14, "counted_from": "the valence band's top", "reference_counted_from": "the Fermi level"}, "ground_state": {"method": "r²SCAN", "program": "our DFT code", "energy_above_hull_meV_per_atom": 0, "magnetic_order": "none"}, "run_times": {"this_property": ["Our DFT code, r²SCAN DFPT permittivity and Born charges with their ground state (2 atoms, 432 k-points, 432-point k-mesh for the density and further k-points of its own for the field's response): 4 s on 4 vCPUs (AMD EPYC).", "pydefect, image-charge correction: 2 s on 4 vCPUs (AMD EPYC).", "Its runs, timed or not, include those on its reference."]}}